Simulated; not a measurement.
{"formula": "Sb2Se3", "space_group": "Pnma", "property": "sound speeds, the Debye temperature, and rough estimates of the thermal conductivity", "method": {"name": "Christoffel's equation for sound, starting from the crystal as relaxed in r²SCAN+rVV10", "program": "dft", "run_in": "r²SCAN+rVV10", "by_quantity": ["Debye temperature, longitudinal speed of sound, transverse speed of sound: r²SCAN+rVV10, from the elastic constants"], "in_general": "The elastic constants, from strained cells in the ground state's own method, give the speeds and the Debye temperature. Cahill's model gives the conductivity of a glass, and Slack's formula a rough one for the crystal, with no scattering calculated and the anharmonicity guessed from Poisson's ratio. In our test on 51 measured crystals, with r²SCAN's elastic constants, Slack's was typically off by a factor of 2.6, either way. The ground state's own program gives the stresses. Our own scripts fit the elastic constants to them, and apply the published formulas."}, "notes": ["Its strongest bonds join up in one direction at most, so the forces between its chains, molecules, ions or lone atoms set most of its speeds. Vibrations, which are left out, would soften those forces."], "values": {"longitudinal_sound_speed_of_a_polycrystal_in_km/s": 2.81, "shear_sound_speed_of_a_polycrystal_in_km/s": 1.57, "Debye_mean_of_the_sound_speeds_in_km/s": 1.69, "highest_sound_speed_in_any_direction_in_km/s": 3.8, "lowest_sound_speed_in_any_direction_in_km/s": 1.01, "acoustic_impedance_of_a_polycrystal_in_MRayl": 16.1, "Debye_temperature_from_the_elastic_constants_in_K": 166, "least_lattice_thermal_conductivity_at_300_K_by_Cahill's_model_in_W/(m_K)": 0.35, "lattice_thermal_conductivity_at_300_K_by_Slack's_formula_in_W/(m_K)": 0.7}, "structure": {"cell": {"a": 12.01, "b": 3.989, "c": 11.599}, "sites": [["Sb", "4c", 0.0302, 0.25, 0.1708], ["Sb", "4c", 0.3551, 0.25, 0.9615], ["Se", "4c", 0.053, 0.25, 0.6287], ["Se", "4c", 0.2105, 0.25, 0.306], ["Se", "4c", 0.372, 0.25, 0.5541]], "relaxed_in": "r²SCAN+rVV10", "starting_structure": "a measured one from the Crystallography Open Database"}, "notes_on_the_results": {"notes": ["Sound, from the elastic constants by the DFT code's r²SCAN+rVV10: in a polycrystal 2.81 km/s lengthwise and 1.57 in shear, from a bulk modulus of 26.6 GPa, a shear modulus of 14.1 GPa and a density of 5.74 g/cm³. Its acoustic impedance is 16.1 MRayl.", "The three waves' speeds in km/s are 2.29, 1.67 and 1.01 along a; 3.80, 2.08 and 1.01 along b; 2.74, 2.08 and 1.67 along c. Over all directions they range from 1.01 to 3.80.", "Debye temperature: 166 K, from a mean speed of 1.69 km/s, which is over the single crystal's directions and weights the slowest waves most.", "Cahill's model gives 0.35 W/(m K) at 300 K for the conductivity that its lattice would have as a glass, which is roughly the least that it could have.", "Slack's formula gives 0.71 W/(m K) at 300 K, for 20 atoms in the primitive cell and a Grüneisen parameter of 1.63, which is only guessed from Poisson's ratio, 0.27. No scattering of phonons was calculated."]}, "run_times": {"this_calculation": ["r²SCAN+rVV10 relaxation in a fixed cell for the elastic constants, 7 runs (20 atoms, 32 k-points): from 58 s (3 steps) to 5.5 min (7 steps) on 16 vCPUs (Intel Xeon), summing to 26 min."]}}